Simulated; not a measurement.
{"formula": "K3Sm(BO3)2", "space_group": "Pnma", "property": "electric field gradients and quadrupole couplings", "method": {"name": "r²SCAN", "program": "our DFT code", "known_error": "In our tests on 74 crystals, 83 quadrupole couplings of various elements lay typically 10% from the measured ones, and within 25% four times in five, though small ones can be far off."}, "notes": ["The gradients are for atoms at rest. Vzz is the tensor's principal value of largest size. A coupling is the size of eQVzz/h, for the isotope's tabulated quadrupole moment Q (Stone, IAEA, INDC(NDS)-0833, 2021). A site's number counts its element's sites in the structure's order.", "Any hyperfine field from the 4f moments of Sm is left out.", "The remaining notes are on the crystal's structure and ground state.", "Sm is calculated as trivalent, with its 4f electrons held in the core, so their moment and levels are left out. Its PAW file is pslibrary's, regenerated with an added f projector that was set by agreement with VASP.", "Sm's empty 4f level may really lie below the conduction band, and narrow the gap.", "The gap in r²SCAN is usually too narrow, unless a real 4f level lies inside it."], "caution": "Some of these results are doubtful; see the notes after them.", "values": {"sites": {"K1": {"Vzz_1e21_V_per_m2": 2.56, "asymmetry": 0.21, "isotope": "39K", "quadrupole_coupling_size_MHz": 3.74, "highest_NQR_line_MHz": 1.88}, "K2": {"Vzz_1e21_V_per_m2": 3.74, "asymmetry": 0.51, "isotope": "39K", "quadrupole_coupling_size_MHz": 5.46, "highest_NQR_line_MHz": 2.84}, "Sm": {"Vzz_1e21_V_per_m2": null}, "B1": {"Vzz_1e21_V_per_m2": 2.56, "asymmetry": 0.03, "Vzz_axis": "at 90° to its shortest bond (to O)", "isotope": "11B", "quadrupole_coupling_size_MHz": 2.51, "highest_NQR_line_MHz": 1.25}, "B2": {"Vzz_1e21_V_per_m2": 2.63, "asymmetry": 0.23, "Vzz_axis": "along b", "isotope": "11B", "quadrupole_coupling_size_MHz": 2.58, "highest_NQR_line_MHz": 1.3}, "O1": {"Vzz_1e21_V_per_m2": -4.47, "asymmetry": 0.66, "isotope": "17O", "quadrupole_coupling_size_MHz": 2.77, "highest_NQR_line_MHz": 0.775}, "O2": {"Vzz_1e21_V_per_m2": -4.75, "asymmetry": 0.65, "isotope": "17O", "quadrupole_coupling_size_MHz": 2.94, "highest_NQR_line_MHz": 0.824}, "O3": {"Vzz_1e21_V_per_m2": 3.68, "asymmetry": 0.99, "isotope": "17O", "quadrupole_coupling_size_MHz": 2.28, "highest_NQR_line_MHz": 0.603}, "O4": {"Vzz_1e21_V_per_m2": -6.91, "asymmetry": 0.76, "isotope": "17O", "quadrupole_coupling_size_MHz": 4.28, "highest_NQR_line_MHz": 1.18}, "O5": {"Vzz_1e21_V_per_m2": -6.55, "asymmetry": 0.5, "isotope": "17O", "quadrupole_coupling_size_MHz": 4.06, "highest_NQR_line_MHz": 1.17}}}, "structure": {"cell": {"a": 8.982, "b": 7.129, "c": 11.149}, "sites": [["K", "4c", 0.0609, 0.25, 0.1323], ["K", "8d", 0.1967, 0.0035, 0.4038], ["Sm", "4c", 0.1278, 0.25, 0.6699], ["B", "4c", 0.4106, 0.25, 0.1156], ["B", "4c", 0.4392, 0.25, 0.6252], ["O", "4c", 0.0908, 0.25, 0.8859], ["O", "4c", 0.34, 0.25, 0.5323], ["O", "4c", 0.3804, 0.25, 0.7419], ["O", "4c", 0.4911, 0.25, 0.0094], ["O", "8d", 0.1285, 0.5813, 0.669]], "relaxed_in": "r²SCAN", "starting_structure": "a calculated one from the Materials Project"}, "ground_state": {"method": "r²SCAN", "program": "our DFT code", "energy_above_hull_meV_per_atom": 0, "magnetic_order_without_4f_moments": "none"}, "notes_on_the_results": {"notes": ["In 10²¹ V/m², Vzz comes out as +1.71 (asymmetry 0.65) at Sm. That isn't given as a value, since the 4f electrons are frozen as a round shell, which leaves out their own gradient.", "By Löwdin's projections, B1's p orbital along the axis of Vzz holds 0.62 electrons, and the two across it 0.65 each on average; B2's p orbital along the axis of Vzz holds 0.60 electrons, and the two across it 0.65 each on average. These counts move charge from anions to cations, so they compare only between sites with like neighbours, and to about 0.03 electron. In our tests an imbalance of under 0.2 electron followed the gradient poorly.", "Where the asymmetry is near 1, Vzz's sign and axis say little.", "The remaining notes are on the crystal's structure and ground state.", "Learned potentials relaxed some other structures of this formula and put them higher, and DFT didn't calculate them, so one may still be lower."]}, "run_times": {"this_property": ["Our DFT code, r²SCAN single point with electric field gradients (48 atoms, 72 k-points): 23 s on 16 vCPUs (AMD EPYC).", "Our DFT code, r²SCAN single point (48 atoms, 72 k-points): 48 s on 16 vCPUs (AMD EPYC).", "Together these used 19 vCPU-minutes."]}}